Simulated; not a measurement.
{"formula": "HgZnS2", "space_group": "P-4m2", "property": "point defect", "of": {"defect": "S on Hg's site"}, "method": {"name": "HSE06 supercell at one k-point, with the atoms held where r²SCAN left them after a search in PBEsol, and corrected for its size", "program": "VASP 6.6.1, with our DFT code for the band gap and the permittivities, and pydefect 0.10.1 for the correction"}, "notes": ["Charges from +4 to −2 were calculated, in a supercell of 48 atoms whose images lie 10.6 Å apart. There, at one mean-value k-point, away from Γ, VASP relaxed 24 defect structures with PBEsol, and then, with r²SCAN, the best at each charge that the defect held. A relaxation stops, often at its first step in the second functional, once it is predicted to gain under 4 meV more in the first or 8 meV in the second, and that gain is counted. One that runs out of steps may have up to 50 meV left. The size correction (after Kumagai and Oba) uses a static permittivity of 11.9 to 17.4 by axis.", "Only the nearest neighbours are listed, so longer bonds may be left out."], "caution": "The crystal's structure or ground state is in some doubt; see the notes after the results.", "structure": {"cell": {"a": 3.963, "c": 5.744}, "sites": [["Hg", "1a", 0, 0, 0], ["Zn", "1c", 0.5, 0.5, 0.5], ["S", "2g", 0, 0.5, 0.28]], "relaxed_in": "r²SCAN", "starting_structure": "a calculated one from the Open Quantum Materials Database"}, "values": {"host_band_gap_eV": 1.54, "stable_charges": [1, 0], "transition_levels": [{"charges": "+1/0", "above_valence_band_eV": 0.36, "below_conduction_band_eV": 1.18}]}, "ground_state": {"method": "r²SCAN", "program": "our DFT code", "energy_above_hull_meV_per_atom": 34, "magnetic_order": "none"}, "notes_on_the_results": {"notes": ["VASP then ran HSE06 on five of the defect's structures and on the perfect cell, with the atoms held. Those are the states that were stable in r²SCAN or might become so, and the hybrid hasn't tested any other charge. The valence-band top is the perfect cell's highest level, moved by r²SCAN's step from its k-point to the true top, and the gap of 1.5 eV is HSE06's by our DFT code. These values leave out spin–orbit coupling, which narrows the ground state's gap by 0.02 eV.", "As the Fermi level rises through the gap, the defect's charge goes from +1 to 0. (+1/0) lies 0.36 eV above the valence-band top and 1.18 eV below the conduction-band bottom. No negative state was found to be stable in the gap (though the crossing (0/−2) lies only 0.02 eV inside the conduction band).", "Counting from the valence-band top, the study from r²SCAN's energies, in the same gap, has (+2/+1) at 0.03 eV; (+1/0) at 0.48 eV; (0/−2) at 1.43 eV.", "At a charge of +1, with one unpaired electron and 68% of the atoms' spin on three S, it has 2 S at 2.07 Å, where Hg had 4 S at 2.55 Å (of which 2 S are now 3.05 Å away), and lies 0.7 Å off the site. At a charge of 0, it has 2 S at 2.10 Å, where Hg had 4 S at 2.55 Å (of which 2 S are now 3.06 to 3.28 Å away), and lies 0.8 Å off the site.", "The remaining notes are on the crystal's structure and ground state.", "Learned potentials relaxed some other structures of this formula and put them higher, and DFT didn't calculate them, so one may still be lower.", "Without spin–orbit coupling, a narrow gap in r²SCAN of a compound of Sb, Te, Hg or Tl can be too wide as well as too narrow."], "on_the_method": {"known_error": "This sort of defect wasn't checked systematically, but donors' levels deeper than 0.1 eV were 0.3 eV from measured ones on average, and anion vacancies' 0.5 eV."}}, "run_times": {"this_property": ["Our DFT code, r²SCAN single point (4 atoms, 96 k-points): 6 s on 4 vCPUs (AMD EPYC).", "Our DFT code, HSE06 single point with band energies (4 atoms, 245 k-points, bands at 2 k-points): 23 s on 16 vCPUs (AMD EPYC).", "Our DFT code, r²SCAN single point with band energies (4 atoms, 216 k-points, bands at 4 k-points): 6 s on 4 vCPUs (AMD EPYC).", "Our DFT code, r²SCAN DFPT Γ-point phonons, permittivity and Born charges with their ground state (4 atoms, 256 k-points, 864-point k-mesh for the density and further k-points of its own for the field's response): 69 s on 4 vCPUs (AMD EPYC).", "pydefect, finite-size charge corrections, 27 runs: 2 to 3 s each on 4 vCPUs, summing to 58 s.", "Its runs, timed or not, include those on the perfect crystal, and the semilocal search for the defect's structures."]}}